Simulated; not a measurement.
{"title": "A matched pair for the selective deposition of HfO₂: HfCp₂Me₂, with SiMe₃(NMe₂) as the inhibitor, on W(110) and on SiO₂", "precursor": "HfCp₂Me₂ [bis(cyclopentadienyl)dimethylhafnium]", "inhibitor": "SiMe₃(NMe₂) [(dimethylamino)trimethylsilane]", "co-reactant": "H₂O [water]", "series": ["Selective deposition: each precursor, after SiMe₃(NMe₂) [(dimethylamino)trimethylsilane], on two surfaces. The first is bare W(110), and the second is amorphous SiO₂ with 4.1 OH per nm²", "Selective deposition: HfCp₂Me₂ [bis(cyclopentadienyl)dimethylhafnium], after each inhibitor, on two surfaces. The first is bare W(110), and the second is amorphous SiO₂ with 4.1 OH per nm²"], "method": "Plane-wave PAW DFT, on periodic slabs. Learned potentials quenched any glass and proposed the poses and paths, and r²SCAN+rVV10 refined the lowest, so it gives the structures, bond lengths and charges. The other functionals' energies are single points on those structures, with hybrids only where the slab has a gap. A lower pose or path may exist, and only a few sorts of first reaction were searched. On a layer those were up to three sorts at what is left of the surface, and one attack on the inhibitor.", "known_errors": "Such calculations failed our test of whether they predict a measured selectivity. A kinetic rule, which we fixed beforehand, turned their energies into a call of growth on one surface, on the other, or with no selectivity. It was right for 22 of 50 published cases (44%), where always saying “no selectivity” is right for 25. Of the 25 selective cases it got 6 and had 3 backwards, and it called 9 of the other 25 selective. Where all the functionals agreed it was right for 19 of 38. On 24 further cases it got 11, as does that same guess. This tests the slabs, the energies and that rule together, and says nothing of any one energy's accuracy. The simpler comparisons of rates that are given here weren't tested themselves, and neither they nor the methods' agreement should be read as a forecast of whether or where a film grows. Each surface is one small, ideal patch, which is taken to stay as it is. A rate is that of the most reactive site that was found, however scarce, so a face with few such sites can seem as reactive as one with many. Steps, grain boundaries, dirt, later reactions, the precursor's decomposition in the gas and the growth of nuclei are left out, so a ratio of first steps' rates isn't a film's selectivity. This method's transition states missed our check against measurements: r²SCAN+rVV10 put 18 of 19, mostly of small molecules on silicon and metals, lower against the gas than experiments do, and was off by 0.38 eV on average (76% of their mean size, or 3.7 decades in a rate at 250 °C), and rev-vdW-DF2 by 0.30 eV (59%). A second check judged r²SCAN+rVV10's mean errors by pass marks that we fixed beforehand. Its measurements are mostly of small molecules, and its desorptions mostly of weakly bound ones, near 200 K. The 55 free-energy barriers to desorption from metals were 22% off, mostly too high, which passes, but is no better than guessing one value for all (rev-vdW-DF2 was 30% off, mostly too low, and misses). Without Au and Ag r²SCAN+rVV10's error is 32%, which would miss. The 31 on bare oxides and graphite were 18% off, which passes (rev-vdW-DF2 was 29% off, and misses). The 20 prefactors of desorption were 1.5 decades off, mostly too high, which only just passes, but is no better than guessing one value for all. The 16 free-energy barriers to a first reaction on metals were 26% off, mostly too low, which misses (rev-vdW-DF2 was 26% off, mostly too low, and misses). The 14 free-energy barriers to a layer's decomposition on metals were 51% off, mostly too high, which misses, and is no better than guessing one value for all (rev-vdW-DF2 was 50% off, and misses). The worst was four times too high, in a perfect layer that left its fragments no free site, and 3 more layers gave no value. The 10 chances that a precursor reacts at a collision were 4.2 decades off, too high in 8, which misses, and is no better than guessing one value for all (rev-vdW-DF2 was 4.0 decades off, too high in 8, and misses). About half of those references are our estimates from the dose that saturates a face, whereas the calculation is for its best site. The 12 chances that H₂ or CH₄ reacts at a collision with a metal were 1.6 decades off, too high in 12, which passes (rev-vdW-DF2 was 1.0 decades off, too high in 10, and passes). The 43 full layers' densities were 27% off, which misses. On metals the outcome was right for 42 of 43 molecules that react on heating, and 18 of 27 that leave whole, which misses. Another 5 of its slowest cases hadn't ended. No rate was checked for a precursor of Mo, Ru or Hf, on a native oxide, or for any precursor on a layer. The SiO₂ slab isn't in its lowest form. The values here count from the slab as it was prepared, unless they say otherwise.", "definitions": "Energies are electronic ones, in eV, with no zero-point term. A binding energy, a top and a reaction energy count from the surface and the molecule apart, and are negative where they lie lower. A reaction's top is its highest saddle, or what stands in for one, and its products may lie higher still. Its barrier is that top above the whole molecule's bound state, as it's given. No barrier was searched between that state and the gas or a path's start, so the desorption barrier is taken as the binding's size. A reaction's values are those of the site where its path was followed, and its product may lie lower at another. A table of the fastest reaction's rates takes each method's own fastest at each temperature. But on a layer each reaction's way in from the gas was followed too, and gives the top where it's the harder step. A layer's loss counts from the intact layer, with any co-reactant apart. It's that of one of the better-held molecules, so a weaker one may go sooner, and the last ones later. A method that has no value for it is given r²SCAN+rVV10's in the fates. Those and the uptakes are a freshly dosed layer's, before any co-reactant. A star marks what is bound to the surface, and ·H a molecule or ligand that has taken up a hydrogen.", "rates": {"about": "Rates are by transition-state theory, from each named method's energies on r²SCAN+rVV10's structures, with a value for each temperature. The spread is the range of the methods' logarithms. rev-vdW-DF2 and optB88-vdW are close kin, so their agreement shows little. Gases are ideal, with their translation, rigid rotation, symmetry number and spin. Calculated vibrations are r²SCAN+rVV10's harmonic ones, of the whole molecule and of the surface's light atoms that it engages. A small imaginary one counts as real, and any under 50 cm⁻¹ is raised to that. Estimated vibrations come from a rule of ours, which turns a gas's rigid motions into soft vibrations and is fitted to calculated ones, so their prefactors are only typical ones. On 919 calculated states, most of them outside that fit, it misses the free energy's thermal part by 12% on average (about 13-fold in a rate at 280 °C), and by far more with bulky ligands, so it's shifted to match a like calculated state where there is one. For a bulky precursor that is bonded or reacting on an insulator's layer, that shift instead comes from fits of ours to how tightly its structure is held, made on about 4,000 calculated states. With each face left out in turn, they miss those states' thermal part by 5% on average (about threefold in a rate at 250 °C). They're less sure in the most crowded states, and at a top that is no saddle. On a conductor's layer the same fits are used, and are less sure, since they were made on insulators. They're corrected there by half of their mean miss on the clean face, for that precursor or else for others. Every site is taken to cover 0.2 nm², to match the calculated one, to ignore its neighbours and to trap each molecule that strikes it while it's empty. Desorption follows from that by detailed balance. “At once” marks a constant over kT/h, about 10¹³ s⁻¹, where this theory fails and no spread is given. A reaction's rate is how fast an unreacted site is converted for good, if that were its only reaction. A product can fall back until its by-product leaves, or until a further step uses it up, which is assumed to take a second. Only the time that a site spends unreacted is counted, so a rate can exceed that step's. A reaction with no barrier, whose product lies below the bound molecule, is taken straight from the gas, with no wait as that molecule, so its rate is an upper limit. A layer's group that leaves as a molecule counts as lost only once it's in the gas. An H atom that splits off an arriving molecule on a metal is assumed not to return. The rate includes the wait for a molecule, so it can't exceed the collisions, and methods that all reach that limit may still differ on the barrier. Tunnelling, other conformers and a weakly bound molecule's free gliding are left out, so the spread isn't the whole error. These are single steps on an ideal face, and not rates of growth.", "celsius": [150, 250, 350], "pressures_Pa": {"precursor": 10, "inhibitor": 100, "co-reactant": 100}}, "surfaces": {"W(110)": {"is": "bare W(110)", "work_function_eV": {"r²SCAN+rVV10": 4.99}}, "SiO₂": {"is": "amorphous SiO₂ with 4.1 OH per nm²", "note": "This is one patch of 1.5 nm² of one glass, whose sites differ from each other and from other patches'. It has strained small rings, and hollows about 5 Å deep.", "slab's_band_edges_from_the_vacuum_eV": {"r²SCAN+rVV10": {"highest_filled": -8.15, "lowest_empty": -1.93}, "HSE06-D3(BJ)": {"highest_filled": -9.09, "lowest_empty": -1.75}}}}, "precursor_on_the_clean_surfaces": {"SiO₂": {"cell": "1.45 nm², 101 atoms before the gas, 1×1 k-points and 540 eV", "whole_molecule": {"held_by": "no bond or hydrogen bond, going by distances", "shortest_distances_Å": {"its C to the face's H": 2.1}, "bader_charge_of_the_bound_molecule_e": 0.06, "binding_energy_eV": {"r²SCAN+rVV10": -1.2, "rev-vdW-DF2": -1.09, "optB88-vdW": -1.44, "HSE06-D3(BJ)": -1.35, "ωB97M-V": -1.3, "spread": "0.35 eV (29%)"}, "vibrations": "calculated", "desorption": {"log10_prefactor_per_second_at_250_C": 18.1, "log10_rate_constant_per_second": {"r²SCAN+rVV10": [5.3, 7.8, 9.4], "rev-vdW-DF2": [6.6, 8.9, 10.3], "optB88-vdW": [5.5, 7.5], "HSE06-D3(BJ)": [3.4, 6.3, 8.2], "ωB97M-V": [4.1, 6.8, 8.6]}}}, "fastest_reaction_by_r²SCAN+rVV10_at_250_C": {"equation": "O–H* + HfCp₂Me₂ → O–Hf(C₅H₅)₂Me* + CH₄", "doubts": ["Some of these results are doubtful; see the notes after them."], "sort": "exchange of its Me with the face's O–H", "lengths_at_its_top_Å": {"O–H, parting": 1.31, "Hf–C, parting": 2.43, "H–C, forming": 1.32, "Hf–O, forming": 3.58}, "reaction_energy_with_the_by_product_in_the_gas_eV": {"r²SCAN+rVV10": -2.51, "rev-vdW-DF2": -2.42, "optB88-vdW": -2.74, "HSE06-D3(BJ)": -2.58, "ωB97M-V": -2.59, "spread": "0.32 eV (13%)"}, "desorption_barrier_of_the_by_product_eV": {"r²SCAN+rVV10": 0.16, "rev-vdW-DF2": 0.15, "optB88-vdW": 0.22, "HSE06-D3(BJ)": 0.18, "ωB97M-V": 0.18, "spread": "0.07 eV (44%)"}, "vibrations": "calculated", "log10_prefactor_per_second_at_250_C": 12.4, "notes_on_the_results": {"doubts": ["Another proposed path, which might be lower, came to nothing in DFT."]}}, "other_reactions": [{"equation": "O–H* + HfCp₂Me₂ → O–Hf(C₅H₅)Me₂* + CpH", "doubts": ["Some of these results are doubtful; see the notes after them."], "r²SCAN+rVV10": {"reaction_energy_with_the_by_product_in_the_gas_eV": -0.49}, "notes_on_the_results": {"doubts": ["Its saddle is very loose, or another motion's."]}}]}}, "inhibitor_on_the_clean_surfaces": {"W(110)": {"cell": "1.13 nm², 64 atoms before the gas, 3×3 k-points and 510 eV", "whole_molecule": {"held_by": "1 bond between its N and the face's W", "shortest_distances_Å": {"its N to the face's W": 2.41}, "its_most_stretched_bond": "Si–N, by 6%", "bader_charge_of_the_bound_molecule_e": -0.08, "binding_energy_eV": {"r²SCAN+rVV10": -1.38, "rev-vdW-DF2": -1.11, "optB88-vdW": -1.14, "spread": "0.27 eV (20%)"}, "vibrations": "calculated", "desorption": {"log10_prefactor_per_second_at_250_C": 19.1, "log10_rate_constant_per_second": {"r²SCAN+rVV10": [3.1, 6.2, 8.3], "rev-vdW-DF2": [6.4, 8.8, 10.5], "optB88-vdW": [6.1, 8.6, 10.2], "spread": [3.3, 2.6, 2.2]}}}, "fastest_reaction_by_r²SCAN+rVV10_at_250_C": {"equation": "SiMe₃(NMe₂) → C₅H₁₄NSi* + H*, by C–H scission", "doubts": ["Some of these results are doubtful; see the notes after them."], "sort": "scission of one of its C–H bonds", "lengths_at_its_top_Å": {"C–H, parting": 1.39}, "bader_charge_of_the_gas's_atoms_at_its_end_e": -1.13, "vibrations": "calculated", "log10_prefactor_per_second_at_250_C": 12.1, "notes_on_the_results": {"doubts": ["Its reaction energy is that of a lower form of the product, to which no way was calculated."]}}, "other_reactions": [{"equation": "SiMe₃(NMe₂) → SiMe₃* + NMe₂*", "doubts": ["Some of these results are doubtful; see the notes after them."], "notes_on_the_results": {"doubts": ["No path was found.", "On its path the molecule comes near its periodic image, so the values include that contact."]}}]}, "SiO₂": {"cell": "1.45 nm², 101 atoms before the gas, 1×1 k-points and 540 eV", "whole_molecule": {"held_by": "1 hydrogen bond between its N and the face's H", "shortest_distances_Å": {"its N to the face's H": 1.61}, "its_most_stretched_bond": "Si–N, by 3%", "bader_charge_of_the_bound_molecule_e": 0.12, "binding_energy_eV": {"r²SCAN+rVV10": -1.08, "rev-vdW-DF2": -1.06, "optB88-vdW": -1.3, "HSE06-D3(BJ)": -1.18, "ωB97M-V": -1.06, "spread": "0.24 eV (22%)"}, "vibrations": "calculated", "desorption": {"log10_prefactor_per_second_at_250_C": 18.4, "log10_rate_constant_per_second": {"r²SCAN+rVV10": [6.5, 8.8, 10.3], "rev-vdW-DF2": [6.8, 9.0, 10.5], "optB88-vdW": [4.0, 6.7, 8.6], "HSE06-D3(BJ)": [5.4, 7.9, 9.6], "ωB97M-V": [6.9, 9.1, 10.6], "spread": [2.9, 2.0]}}}, "fastest_reaction_by_r²SCAN+rVV10_at_250_C": {"equation": "O–H* + SiMe₃(NMe₂) → O–SiMe₃* + HNMe₂", "doubts": ["Some of these results are doubtful; see the notes after them."], "sort": "exchange of its NMe₂ with the face's O–H", "lengths_at_its_top_Å": {"O–H, parting": 2.16, "H–N, forming": 1.02, "Si–O, forming": 1.93}, "reaction_energy_with_the_by_product_in_the_gas_eV": {"r²SCAN+rVV10": -0.99, "rev-vdW-DF2": -0.92, "optB88-vdW": -1.02, "HSE06-D3(BJ)": -1.01, "ωB97M-V": -1.0, "spread": "0.10 eV (10%)"}, "desorption_barrier_of_the_by_product_eV": {"r²SCAN+rVV10": 0.51, "rev-vdW-DF2": 0.47, "optB88-vdW": 0.66, "HSE06-D3(BJ)": 0.54, "ωB97M-V": 0.54, "spread": "0.19 eV (37%)"}, "vibrations": "calculated", "log10_prefactor_per_second_at_250_C": 12.1, "notes_on_the_results": {"doubts": ["An approximate top stands in for its transition state, so its rate is rough.", "Its top is a saddle that a separate search of ours found, and wasn't converged again here."]}}}}, "inhibitor_layers": {"W(110)": {"form": "a layer of SiC₅H₁₄N from SiMe₃(NMe₂), held by C–W and N–W bonds (SiMe₃(NMe₂) → SiC₅H₁₄N* + ½ H₂)", "molecules_in_the_cell": 3, "molecules_per_nm2": 2.0, "height_Å": 5.4, "bonds_to_the_face": {"Si–W": {"for_each_molecule": 0.3, "mean_Å": 3.18}, "C–W": {"for_each_molecule": 2.3, "mean_Å": 2.36}, "N–W": {"for_each_molecule": 1.0}}, "share_of_the_face_hidden_from_above": 0.84, "widest_opening_from_above_Å": 1.4, "widest_opening_with_one_missing_Å": 7.0, "energy_of_adding_the_first_eV": {"r²SCAN+rVV10": -1.63, "rev-vdW-DF2": -1.39, "optB88-vdW": -1.34, "spread": "0.29 eV (18%)"}, "loss_by_heat": {"equation": "C₅H₁₄NSi* → CH₂* + C₄H₁₂NSi*", "doubts": ["Only the scission of one of each molecule's Si–C bonds was searched. Its other bonds may part far sooner.", "Some of these results are doubtful; see the notes after them."], "vibrations": "calculated and estimated", "log10_rate_of_crossing_its_top_per_molecule_per_second": {"r²SCAN+rVV10": [10.7, 11.0, 11.3], "rev-vdW-DF2": [10.5, 10.9, 11.1], "optB88-vdW": [9.7, 10.2, 10.6], "spread": [1.0, 0.8, 0.7]}, "notes_on_the_results": {"doubts": ["By r²SCAN+rVV10 at 250 °C its product mostly falls back, so its rate of crossing is an upper limit on its decomposing by this path.", "In C₅H₁₄NSi* → CH₂* + C₄H₁₂NSi* nothing was followed to the gas. Its products lie where the path ended, which may be far above their lowest places. So the molecule may decompose nearly as fast as it crosses that top."]}}, "loss_by_H₂O": {"equation": "C₅H₁₄NSi* + H₂O → SiMe₃(NMe₂) + OH*", "doubts": ["Some of these results are doubtful; see the notes after them."], "reaction_energy_with_the_by_product_in_the_gas_eV": {"r²SCAN+rVV10": 0.43, "rev-vdW-DF2": 0.32, "optB88-vdW": 0.3, "spread": "0.13 eV (30%)"}, "the_same_with_the_product_settled_to_a_lower_form_which_the_rates_do_not_use_eV": {"r²SCAN+rVV10": 0.1, "rev-vdW-DF2": 0.02, "optB88-vdW": 0.02, "spread": "0.08 eV (80%)"}, "vibrations": "calculated", "log10_rate_per_molecule_per_second": {"r²SCAN+rVV10": [-1.4, -0.8, -0.4], "rev-vdW-DF2": [-1.6, -1.0, -0.5], "optB88-vdW": [-0.6, -0.1, 0.2], "spread": [1.0, 0.9, 0.7]}, "notes_on_the_results": {"doubts": ["The layer is crowded, in that its weakest molecule gains 0.3 eV less than a lone one in r²SCAN+rVV10. Any one molecule's loss can relieve that, so a fast loss may only thin the layer."]}}}, "SiO₂": {"form": "a layer of SiC₃H₉ from SiMe₃(NMe₂), held by Si–O bonds, in place of some of the face's H (SiMe₃(NMe₂) + H* → SiC₃H₉* + C₂H₇N)", "molecules_in_the_cell": 4, "molecules_per_nm2": 2.8, "height_Å": 3.1, "bonds_to_the_face": {"Si–O": {"for_each_molecule": 1.0, "mean_Å": 1.67}}, "share_of_the_face_hidden_from_above": 0.79, "widest_opening_from_above_Å": 3.2, "widest_opening_with_one_missing_Å": 5.1, "face's_protons_left_in_the_cell": {"O–H": 2}, "energy_of_adding_the_first_eV": {"r²SCAN+rVV10": -1.06, "rev-vdW-DF2": -0.97, "optB88-vdW": -1.11, "HSE06-D3(BJ)": -1.12, "ωB97M-V": -1.06, "spread": "0.15 eV (14%)"}, "loss_by_heat": {"equation": "C₃H₉OSi* + H* → C₃H₁₀OSi", "doubts": ["Some of these results are doubtful; see the notes after them."], "reaction_energy_with_the_by_product_in_the_gas_eV": {"r²SCAN+rVV10": 2.16, "rev-vdW-DF2": 1.95, "optB88-vdW": 2.21, "HSE06-D3(BJ)": 2.31, "ωB97M-V": 2.17, "spread": "0.36 eV (17%)"}, "vibrations": "calculated and estimated", "log10_rate_per_molecule_per_second": {"r²SCAN+rVV10": [-5.6, -1.4, 1.1], "rev-vdW-DF2": [-3.7, -0.4, 1.9], "optB88-vdW": [-6.0, -1.5, 1.2], "HSE06-D3(BJ)": [-7.2, -2.5, 0.2], "ωB97M-V": [-5.7, -1.7, 0.8], "spread": [3.5, 2.1, 1.7]}, "notes_on_the_results": {"doubts": ["Its top has no imaginary vibration among the atoms that were moved, so it's very flat, or needs more of the face to move.", "A path with a saddle 0.28 eV lower was passed over, for its poorer product or its other stages.", "The step C₃H₉OSi* + H* → C₃H₁₀OSi uses up a cell's 2 remaining acidic H, so by itself it can take at most 2 of its 4 molecules, and only thins the layer.", "The layer is crowded, in that its weakest molecule gains 0.4 eV less than a lone one in r²SCAN+rVV10. Any one molecule's loss can relieve that, so a fast loss may only thin the layer."]}}, "loss_by_H₂O": {"equation": "C₃H₉Si* + H₂O → C₃H₁₀OSi + H*", "doubts": ["Some of these results are doubtful; see the notes after them."], "reaction_energy_with_the_by_product_in_the_gas_eV": {"rev-vdW-DF2": 0.29, "optB88-vdW": 0.51, "HSE06-D3(BJ)": 0.46, "ωB97M-V": 0.45}, "vibrations": "calculated", "log10_rate_per_molecule_per_second": {"rev-vdW-DF2": [-12.5, -9.8], "HSE06-D3(BJ)": [-14.0, -11.0, -9.0], "ωB97M-V": [-13.4, -10.5, -8.6]}, "notes_on_the_results": {"doubts": ["The layer is crowded, in that its weakest molecule gains 0.4 eV less than a lone one in r²SCAN+rVV10. Any one molecule's loss can relieve that, so a fast loss may only thin the layer."]}}}}, "precursor_on_a_full_layer": {"SiO₂": {"note": "These take the layer as given, though r²SCAN+rVV10 doesn't show it to stay at 350 °C.", "cell": "1.45 nm², with 149 atoms in the slab and its layer, 1×1 k-points and a cutoff of 540 eV", "not_searched": ["The clean face's reaction O–H* + HfCp₂Me₂ → O–Hf(C₅H₅)Me₂* + CpH wasn't searched here."], "whole_molecule": {"held_by": "no bond or hydrogen bond, going by distances", "shortest_distances_Å": {"its H to an inhibitor's H": 2.26}, "height_of_its_Hf_above_the_undisturbed_layer's_highest_heavy_atom_Å": 2.3, "bader_charge_of_the_bound_molecule_e": 0.01, "binding_energy_eV": {"r²SCAN+rVV10": -0.58, "rev-vdW-DF2": -0.5, "optB88-vdW": -0.8, "HSE06-D3(BJ)": -0.65, "ωB97M-V": -0.71, "spread": "0.30 eV (52%)"}, "vibrations": "estimated", "desorption": {"log10_rate_constant_per_second": {"r²SCAN+rVV10": [12.2, "at once", "at once"], "rev-vdW-DF2": ["at once", "at once", "at once"], "optB88-vdW": [9.6, 11.2, 12.3], "HSE06-D3(BJ)": [11.4, 12.7, "at once"], "ωB97M-V": [10.7, 12.1, 13.0]}}}}}, "precursor_on_a_layer_with_one_molecule_missing": {"W(110)": {"note": "These take the layer as given, though r²SCAN+rVV10 doesn't show it to stay at 150 or 250 or 350 °C.", "cell": "1.48 nm², with 126 atoms in the slab and its layer, 2×2 k-points and a cutoff of 510 eV", "not_searched": ["No further reaction was searched, since in the learned potential the precursor reacts freely with the face itself."], "whole_molecule": {"held_by": "bonding of its C to the face's W", "shortest_distances_Å": {"its C to the face's W": 2.15}, "height_of_its_Hf_above_the_undisturbed_layer's_highest_heavy_atom_Å": -0.5, "bader_charge_of_the_bound_molecule_e": -1.17, "binding_energy_eV": {"r²SCAN+rVV10": -1.9, "rev-vdW-DF2": -1.6, "optB88-vdW": -1.55, "spread": "0.35 eV (18%)"}, "vibrations": "estimated", "desorption": {"log10_prefactor_per_second_at_250_C": 19.6, "log10_rate_constant_per_second": {"r²SCAN+rVV10": [-2.8, 1.5, 4.4], "rev-vdW-DF2": [0.8, 4.4, 6.9], "optB88-vdW": [1.3, 4.9, 7.2], "spread": [4.1, 3.4, 2.8]}}}, "fastest_reaction_by_r²SCAN+rVV10_at_250_C": {"equation": "HfCp₂Me₂ → Hf(C₅H₅)₂Me* + Me*", "doubts": ["Some of these results are doubtful; see the notes after them."], "sort": "scission of its Hf–Me bond", "vibrations": "estimated", "notes_on_the_results": {"doubts": ["No barrier was found on the path to its product, so its rate is an upper limit.", "That nothing hinders its way from the gas is the learned potential's finding alone."]}}}, "SiO₂": {"note": "These take the layer as given, though r²SCAN+rVV10 doesn't show it to stay at 350 °C.", "cell": "1.45 nm², with 137 atoms in the slab and its layer, 1×1 k-points and a cutoff of 540 eV", "not_searched": ["The clean face's reaction O–H* + HfCp₂Me₂ → O–Hf(C₅H₅)Me₂* + CpH wasn't searched here."], "whole_molecule": {"held_by": "no bond or hydrogen bond, going by distances", "shortest_distances_Å": {"its H to the face's O": 2.31}, "height_of_its_Hf_above_the_undisturbed_layer's_highest_heavy_atom_Å": 1.4, "bader_charge_of_the_bound_molecule_e": 0.01, "binding_energy_eV": {"r²SCAN+rVV10": -0.78, "rev-vdW-DF2": -0.7, "optB88-vdW": -1.03, "HSE06-D3(BJ)": -0.86, "ωB97M-V": -0.89, "spread": "0.33 eV (42%)"}, "vibrations": "estimated", "desorption": {"log10_prefactor_per_second_at_250_C": 17.8, "log10_rate_constant_per_second": {"r²SCAN+rVV10": [9.9, 11.4, 12.4], "rev-vdW-DF2": [10.7, 12.1, 13.0], "optB88-vdW": [6.8, 8.9, 10.3], "HSE06-D3(BJ)": [8.9, 10.6, 11.8], "ωB97M-V": [8.6, 10.3]}}}, "fastest_reaction_by_r²SCAN+rVV10_at_250_C": {"equation": "O–H* + HfCp₂Me₂ → O–Hf(C₅H₅)₂Me* + CH₄", "sort": "exchange of its Me with the face's O–H", "lengths_at_its_top_Å": {"O–H, parting": 1.19, "Hf–C, parting": 2.44, "H–C, forming": 1.4, "Hf–O, forming": 2.75}, "reaction_energy_with_the_by_product_in_the_gas_eV": {"r²SCAN+rVV10": -1.65, "rev-vdW-DF2": -1.47, "optB88-vdW": -1.82, "HSE06-D3(BJ)": -1.64, "ωB97M-V": -1.78, "spread": "0.35 eV (21%)"}, "vibrations": "calculated and estimated", "log10_prefactor_per_second_at_250_C": 11.6}, "other_reactions": [{"equation": "O–[C₃H₉Si]* + HfCp₂Me₂ → O–Hf(C₅H₅)₂Me* + [C₃H₉Si]Me, where the inhibitor's group is in square brackets", "doubts": ["Some of these results are doubtful; see the notes after them."], "r²SCAN+rVV10": {"reaction_energy_with_the_by_product_in_the_gas_eV": -0.74}, "notes_on_the_results": {"doubts": ["Its saddle wasn't followed down to the reactants and the products."]}}]}}, "comparison": {"about": "These are calculated steps on ideal slabs, and no forecast of whether or where a film grows, even where the methods agree. A rule that we built on such steps called 22 of 50 published cases of selective deposition rightly (44%), where always saying “no selectivity” gets 25. What follows comes from the same states as the rates above. The precursor's uptake is how often an empty site gains it for at least a second. Where the bound molecule stays that long, every collision is assumed to count, less any that a calculated saddle before that state turns back. Otherwise it's the collisions times the chance of its likeliest reaction that leaves its central atom there. It has a range where a product can fall back or carry that atom off, or where the whole molecule, if it ignored its neighbours, would fill most sites but leaves within a second, as the further step that uses that state up takes a second or no time. Where r²SCAN+rVV10 has a by-product leave within that second, its calculated exit is the further step, and gives no range. By our own criterion the inhibitor stays where a lone molecule takes the layer's form within 100 s at 100 Pa, and then can't return to the gas within a second. A form that loses an H to a metal, or an acidic one to a bare metallic nitride's N or a metal's adsorbed O (whose hop to the metal is assumed), stays instead unless it's over 0.2 eV uphill in free energy, with that H adsorbed or gone as H₂ at 0.1 Pa, and always where we lack the H's energy. The layer is then taken to be complete, unless heat removes one of its molecules, or takes one over the top of a scission on a metal (other than a β hydrogen's), within a second, which may only thin it, and the precursor then has no rate. Nor has it where a form that wouldn't last crosses such a top, or loses one of two fragments other than H, sooner than it returns to the gas. Otherwise, where no form stays the surface is taken to be clean, though a few molecules may still break there, and where only another form does, whose layer wasn't calculated, the precursor has no rate. A layer is full by our own cut-off on what a further molecule gains, and a missing molecule's site is as it was before the inhibitor came. Further bonds, cross-links and reactions of a molecule's leftover ligands are left out, and only a few sorts of loss were searched. A form that has given off a by-product is assumed not to return, though on a hydroxylated oxide it might, by taking a neighbouring OH's proton.", "the_inhibitor's_fate": {"W(110)": {"note": "These leave out a possible way of decomposing, which wasn't searched.", "r²SCAN+rVV10": ["thins or decomposes", "thins or decomposes", "thins or decomposes"], "rev-vdW-DF2": ["thins or decomposes", "thins or decomposes", "thins or decomposes"], "optB88-vdW": ["thins or decomposes", "thins or decomposes", "thins or decomposes"]}, "SiO₂": {"r²SCAN+rVV10": ["stays", "stays", "is thinned by heat"], "rev-vdW-DF2": ["stays", "stays", "is thinned by heat"], "optB88-vdW": ["stays", "stays", "is thinned by heat"], "HSE06-D3(BJ)": ["stays", "stays", "is thinned by heat"], "ωB97M-V": ["stays", "stays", "is thinned by heat"]}}, "log10_of_the_precursor's_uptake_on_W(110)_over_that_on_SiO₂": {"without the inhibitor": {"r²SCAN+rVV10": [0.0, 0.0, 0.3], "rev-vdW-DF2": [0.0, 0.1, 0.4], "optB88-vdW": [0.0, 0.0, 0.0], "spread": [0.0, 0.1, 0.4]}}, "at_250_C": {"the inhibitor": "By r²SCAN+rVV10, on W(110) the inhibitor thins or decomposes, and on SiO₂ it stays. On W(110) heat breaks up a better-held molecule of the layer in very roughly 10^-11 s (C₅H₁₄NSi* → CH₂* + C₄H₁₂NSi*, -0.3 eV), though its fragments may rejoin. What that leaves can differ from the calculated gap. On W(110) H₂O removes a better-held molecule of the layer in about 10^1 s (C₅H₁₄NSi* + H₂O → SiMe₃(NMe₂) + OH*, +0.4 eV), which may only thin it, as it's crowded. What that leaves can differ from the calculated gap. On SiO₂ the inhibitor's own barrier is rough, as its top is no saddle. On SiO₂ heat removes a better-held molecule of the layer in very roughly 10^1 s (C₃H₉OSi* + H* → C₃H₁₀OSi, +2.2 eV), but that uses up the acidic H, and so only thins it. What that leaves can differ from the calculated gap. On SiO₂ one more molecule would still lower the free energy, by about 0.5 eV. On SiO₂ our full layer is denser than most measured trimethylsilyl layers on silica, so a real one may block far less.", "without the inhibitor": "By r²SCAN+rVV10, on W(110) the precursor binds by 4.4 eV and stays, and is assumed to be taken up at every collision, which is an upper limit, as any barrier on its way in is left out. On W(110) its bound state already has a bond far longer than in the gas, and so is partly reacted. On SiO₂ the precursor is taken up by reacting (O–H* + HfCp₂Me₂ → O–Hf(C₅H₅)₂Me* + CH₄), at about 10^4 s⁻¹. Its calculated uptake is within tenfold on the two by all 3 methods. It's over 1 s⁻¹ on both by all 3 methods."}}, "run_times": {"about": "Measured hours of all the calculations that this pair draws on, most of which other records share. A card is a GPU.", "programs": ["dft", "dft", "PET-MAD-S 1.6.0", "simple-dftd3 1.7"], "r²SCAN+rVV10": {"core_hours": 1731.64, "card_hours": 0.38}, "rev-vdW-DF2": {"core_hours": 111.76}, "optB88-vdW": {"core_hours": 112.15}, "HSE06-D3(BJ)": {"core_hours": 3.28, "card_hours": 0.24}, "ωB97M-V": {"core_hours": 10.19, "card_hours": 0.48}, "searches, and other runs": {"core_hours": 509.11, "card_hours": 0.23}}}